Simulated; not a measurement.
{"formula": "Cu2(OH)3Cl", "space_group": "C2/m", "property": "a calculation that gave no result", "of": {"calculation": "magnetocrystalline anisotropy", "settings": {"functional": "r2SCAN", "self-consistent": false}}, "method": {"name": "magnetocrystalline anisotropy, for the crystal as relaxed in r²SCAN+U (U = 3 eV on Cu)", "program": "dft"}, "notes": ["The remaining notes are on the crystal's structure and ground state.", "A measured crystal that otherwise matches it is reported with a distortion to a lower symmetry, which the calculated one lacks.", "In our tests on ten oxides and oxychlorides of divalent Cu, the gap in r²SCAN with a U missed measured ones by 0.4 eV on average, and was from 1.0 too narrow to 0.4 too wide.", "r²SCAN+U can choose the wrong magnetic order, or give one to a crystal that really has none."], "caution": "The crystal's structure or ground state is in some doubt; see the notes after the results.", "structure": {"cell": {"a": 10.039, "b": 6.828, "c": 6.154, "beta": 116.59}, "sites": [["Cu", "2a", 0, 0, 0], ["Cu", "2c", 0, 0, 0.5], ["Cu", "4e", 0.25, 0.25, 0], ["O", "4i", 0.2187, 0, 0.1467], ["O", "8j", 0.0458, 0.1939, 0.7611], ["H", "4i", 0.264, 0, 0.3243], ["H", "8j", 0.0224, 0.3049, 0.2832], ["Cl", "4i", 0.3101, 0, 0.6956]], "relaxed_in": "r²SCAN+U (U = 3 eV on Cu)", "starting_structure": "a calculated one from the Materials Project"}, "ground_state": {"method": "r²SCAN+U", "program": "dft", "energy_above_hull_meV_per_atom": 0, "magnetic_order": "ferrimagnetic"}, "notes_on_the_results": {"notes": ["The anisotropy is not settled, since second variation couldn't be solved, and self-consistent runs alone aren't made for an order of so low a symmetry. The finest k-mesh has 80 points, with a smearing of 0.05 eV.", "The remaining notes are on the crystal's structure and ground state.", "Its opposed Cu moments are equal, as in an antiferromagnet, and it counts as ferrimagnetic only because no symmetry relates their sites.", "In rougher runs, whose k-points may differ, another magnetic order lies only 1.8 meV per Cu above the one that is given, and has a gap in r²SCAN+U that is about 0.3 eV wider."]}, "run_times": {"this_calculation": ["r²SCAN single point with force-theorem magnetic anisotropy, stopped by an error (18 atoms, 48 k-points, spin-polarised): 22 s on 16 vCPUs (Intel Xeon).", "r²SCAN single point, 2 runs (18 atoms, spin-polarised): 55 s (48 k-points) and 60 s (80 k-points) on 4 vCPUs (Intel Xeon).", "pymatgen, Ewald sums of magnetic dipoles: 1 s on 4 vCPUs (Intel Xeon).", "Together these used 14 vCPU-minutes."]}}